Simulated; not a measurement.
{"formula": "CrNiP2", "space_group": "P6_3/mmc", "property": "band gap", "method": {"name": "HSE06, without phonons or spin–orbit coupling", "program": "dft", "known_error": "In our tests HSE06 closed several narrow gaps, of up to 0.3 eV, and an optical one of 0.75 eV. A zero can also be false where the real crystal has a lower symmetry."}, "notes": ["The run keeps the crystal's symmetry, so it could miss a gap that needs orbitals or charges to order.", "The remaining notes are on the crystal's structure and ground state.", "r²SCAN puts the magnetic metals Cr, Fe and Co too low in energy beside many of their compounds, so one that has been made can seem unstable, most of all where that element is among its competing phases.", "r²SCAN can give a metal moments that are too large, or that the real one lacks, and can choose the wrong order."], "caution": "Some of these results are doubtful; see the notes after them.", "values": {"band_gap_eV": 0.0}, "structure": {"cell": {"a": 3.293, "c": 10.68}, "sites": [["Cr", "2b", 0, 0, 0.25], ["Ni", "2a", 0, 0, 0], ["P", "4f", "1/3", "2/3", 0.1214]], "relaxed_in": "r²SCAN", "starting_structure": "a guess, made by putting other elements into another crystal's structure, and relaxing or resizing it with learned potentials"}, "ground_state": {"method": "r²SCAN", "program": "dft", "energy_above_hull_meV_per_atom": 106, "band_gap_eV": 0.0, "magnetic_order": "antiferromagnetic"}, "notes_on_the_results": {"notes": ["The moments change markedly in HSE06: one on Cr is 2.19 μB, against 1.17 μB in r²SCAN.", "In a metal a hybrid usually overstates the moments of d electrons, so the larger moment needn't be the right one.", "The remaining notes are on the crystal's structure and ground state.", "Another structure of this formula, one from our own calculations in space group Pmn2_1, lies 62 meV per atom below the crystal.", "In its magnetic order, a distortion strains the crystal by up to 0.5% and shifts atoms by up to 0.01 Å, which is averaged out in the structure that is given."]}, "run_times": {"this_property": ["HSE06 single point with band energies (32 atoms, 54 k-points, bands at 12 k-points, spin-polarised): 5.7 min on 32 vCPUs (Intel Xeon).", "HSE06 single point (32 atoms, 54 k-points, spin-polarised): 2.7 min on 32 vCPUs (Intel Xeon).", "Together these used 4.5 vCPU-hours."]}}